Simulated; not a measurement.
{"formula": "V4C2AsS", "space_group": "P-6m2", "property": "electric field gradients and quadrupole couplings", "method": {"name": "r²SCAN", "program": "dft", "known_error": "In our tests on 74 crystals, 83 quadrupole couplings of various elements lay typically 10% from the measured ones, and within 25% four times in five, though small ones can be far off."}, "notes": ["The gradients are for atoms at rest. Vzz is the tensor's principal value of largest size. A coupling is the size of eQVzz/h, for the isotope's tabulated quadrupole moment Q (Stone, IAEA, INDC(NDS)-0833, 2021). A site's number counts its element's sites in the structure's order."], "caution": "Some of these results are doubtful; see the notes after them.", "values": {"sites": {"V1": {"Vzz_1e21_V_per_m2": 2.02, "asymmetry": 0.0, "isotope": "51V", "quadrupole_coupling_size_MHz": 2.54, "highest_NQR_line_MHz": 0.544}, "V2": {"Vzz_1e21_V_per_m2": 1.51, "asymmetry": 0.0, "isotope": "51V", "quadrupole_coupling_size_MHz": 1.9, "highest_NQR_line_MHz": 0.408}, "C": {"Vzz_1e21_V_per_m2": 0.42, "asymmetry": 0.0}, "As": {"Vzz_1e21_V_per_m2": -10.3, "asymmetry": 0.0, "Vzz_axis": "along c", "isotope": "75As", "quadrupole_coupling_size_MHz": 77.3, "highest_NQR_line_MHz": 38.7}, "S": {"Vzz_1e21_V_per_m2": 1.82, "asymmetry": 0.0, "isotope": "33S", "quadrupole_coupling_size_MHz": 3.05, "highest_NQR_line_MHz": 1.52}}}, "structure": {"cell": {"a": 3.112, "c": 10.948}, "sites": [["V", "2g", 0, 0, 0.3502], ["V", "2h", "1/3", "2/3", 0.1649], ["C", "2i", "2/3", "1/3", 0.2562], ["As", "1a", 0, 0, 0], ["S", "1d", "1/3", "2/3", 0.5]], "relaxed_in": "r²SCAN", "starting_structure": "a calculated one from the Open Quantum Materials Database"}, "ground_state": {"method": "r²SCAN", "program": "dft", "energy_above_hull_meV_per_atom": 64, "magnetic_order": "none"}, "notes_on_the_results": {"notes": ["By Löwdin's projections, As's p orbital along the axis of Vzz holds 1.34 electrons, and the two across it 1.19 each on average. These counts move charge from anions to cations, so they compare only between sites with like neighbours, and to about 0.03 electron. In our tests an imbalance of under 0.2 electron followed the gradient poorly.", "At V1, V2, C and S, a coarser mesh of k-points may change the gradient by up to a quarter, or by 0.04 × 10²¹ V/m² where it is small."]}, "run_times": {"this_property": ["r²SCAN single point with electric field gradients (8 atoms, 5,408 k-points): 13 s on 16 vCPUs (AMD EPYC).", "r²SCAN single point with electric field gradients (8 atoms, 2,400 k-points): 28 s on 4 vCPUs (AMD EPYC).", "r²SCAN single point (8 atoms, 1,280 k-points): 22 s on 4 vCPUs (AMD EPYC).", "Together these used 6.8 vCPU-minutes."]}}